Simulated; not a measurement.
{"formula": "TiCr3Ga2C2", "space_group": "P3m1", "property": "Bader charges", "method": {"name": "r²SCAN, with Bader's analysis of the density", "program": "our DFT code", "known_error": "In our tests on over 100 crystals, our DFT code's and VASP's mean charges of an element differed by 0.01 e in the median, and by about 0.3 e at most, in perchlorates, where our DFT code's match a calculation with all the electrons."}, "notes": ["Sites are numbered by element in the order of the structure's list, and are given only where an element's atoms differ by 0.05 e or more.", "A Bader charge is not an oxidation state: in a salt it's usually smaller, and in an alloy it also counts how the atoms share the space.", "Our own script averages the atoms' charges, and gives any maximum of the density on a bond between two like atoms of a non-metal or metalloid to those atoms.", "Electrons between the atoms, as in an electride, count as an atom's unless the density has a maximum there.", "The remaining notes are on the crystal's structure and ground state.", "r²SCAN puts the magnetic metals Cr, Fe and Co too low in energy beside many of their compounds, so one that has been made can seem unstable, most of all where that element is among its competing phases.", "r²SCAN can give a metal moments that are too large, or that the real one lacks, and can choose the wrong order."], "caution": "The crystal's structure or ground state is in some doubt; see the notes after the results.", "values": {"mean_charges_e": {"Ti": 1.47, "Cr": 1.04, "Ga": -0.6, "C": -1.7}, "charges_of_unlike_sites_e": {"Ga1": -0.46, "Ga2": -0.73, "C1": -1.61, "C2": -1.79}, "mean_basin_volumes_Å3": {"Ti": 9.6, "Cr": 9.9, "Ga": 18.9, "C": 10.8}}, "structure": {"cell": {"a": 2.993, "c": 12.697}, "sites": [["Ti", "1a", 0, 0, 0], ["Cr", "1a", 0, 0, 0.3378], ["Cr", "1b", "1/3", "2/3", 0.499], ["Cr", "1b", "1/3", "2/3", 0.8269], ["Ga", "1a", 0, 0, 0.6643], ["Ga", "1b", "1/3", "2/3", 0.1724], ["C", "1c", "2/3", "1/3", 0.418], ["C", "1c", "2/3", "1/3", 0.9046]], "relaxed_in": "r²SCAN", "starting_structure": "a calculated one from the Open Quantum Materials Database"}, "ground_state": {"method": "r²SCAN", "program": "our DFT code", "energy_above_hull_meV_per_atom": 44, "magnetic_order": "antiferromagnetic", "kind_of_order_is_decided_in_this_method": false}, "notes_on_the_results": {"notes": ["The remaining notes are on the crystal's structure and ground state.", "The magnetic order is undecided, since the lowest states are too close to rank with confidence."]}, "run_times": {"this_property": ["Our DFT code, r²SCAN single point with Bader charges (16 atoms, 576 k-points, spin-polarised): 55 s on 16 vCPUs (AMD EPYC)."]}}